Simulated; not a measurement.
{"formula": "C11H16N4O2S", "space_group": "P-1", "property": "relaxed structure and formation energy", "method": {"name": "r²SCAN+rVV10", "program": "dft", "known_error": "On molecular and organic crystals with hydrogen in our tests, none with a Hubbard U, it put 14 formation energies 0.1 eV per atom below their measured enthalpies, and made volumes 5% too small, on average. Its competing phases and elements may have used any of our builds. Put on one zero, their energies agreed within 0.13 meV per atom in nine of ten, but about one magnetic run in fifty ended in another state."}, "notes": ["The hull is built from a list of measured and predicted phases of these elements, in the same method. Most of those were relaxed by a learned potential and then loosely by DFT, which in a few left the potential's cell as it was.", "The formation energy leaves out zero-point energy, which matters with so much hydrogen, and in our tests those of compounds rich in N–H bonds lay 0.06 to 0.19 eV per atom below their measured enthalpies.", "The cohesive energy is relative to free atoms, and not to free molecules.", "An organic compound can lie far above the hull and still keep, since its bonds change only over high barriers.", "The groups are judged by their atoms' distances, and leave out bonds to metals.", "A label such as C1 counts that element's sites, in the structure's order.", "The formation energy is relative to graphite, H₂ molecules, O₂ molecules, N₂ molecules and orthorhombic S₈.", "Our list of phases has no other structure of this formula, so none was compared.", "In a crystal of molecules, the gap in r²SCAN+rVV10 was typically 35 to 45% narrower than by G₀W₀ in our tests."], "values": {"formation_energy_eV_per_atom": -0.15, "energy_above_hull_meV_per_atom": 229, "cohesive_energy_eV_per_atom": 4.57, "band_gap_eV": 3.3, "gap_is_direct": true, "least_direct_gap_eV": 3.3, "density_g_per_cm3": 1.45, "volume_Å3_per_atom": 9.06, "magnetic_order": "none", "covalent_groups_of_non_metals_per_formula_unit": {"C11H14N4OS": 1, "H2O": 1}, "dimensions_of_bonding": 0, "is_polar": false, "nearest_neighbours_Å": {"H–O": 0.98, "H–N": 1.02, "C–H": 1.08, "C–N": 1.32, "C–O": 1.35, "C–C": 1.39, "C–S": 1.73}, "neighbours": {"C1": "2 N at 1.32 and 1.37 Å and 1 C at 1.46 Å", "C2": "2 N at 1.32 and 1.36 Å (110° apart) and 1 S at 1.73 Å", "C3, C5, C8 and C9": "1 H at 1.08 Å and 2 C at 1.39 to 1.40 Å (C–C–C 119 to 121°)", "C4": "3 C (1 at 1.40, 1 at 1.41 and 1 at 1.46 Å)", "C6": "1 O at 1.35 Å and 2 C at 1.39 and 1.41 Å", "C7": "3 H at 1.09 Å and 1 S at 1.80 Å", "C10": "3 H at 1.09 Å and 1 C at 1.51 Å", "C11": "2 H at 1.09 Å (109° apart), 1 O at 1.44 Å and 1 C at 1.51 Å (O–C–C 106°)", "H1, H2, H3, H4, H5, H7, H8, H9, H11, H12, H13 and H15": "1 C at 1.08 to 1.09 Å", "H6 and H10": "1 N at 1.02 to 1.03 Å, facing 1 O at 1.90 to 1.99 Å (N–H···O 138 to 173°)", "H14 and H16": "1 O at 0.98 Å, facing 1 N at 1.85 to 1.89 Å (O–H···N 164 to 168°)", "O1": "2 C at 1.35 and 1.44 Å (118° apart)", "O2": "2 H at 0.98 Å (108° apart)", "N1": "2 C at 1.36 and 1.37 Å and 1 N at 1.40 Å", "N2 and N3": "1 C at 1.32 Å and 1 N at 1.38 Å (C–N–N 107 to 109°)", "N4": "2 H at 1.02 and 1.03 Å (109° apart) and 1 N at 1.40 Å", "S": "2 C at 1.73 and 1.80 Å (98° apart)"}, "lowest_mixture_of_other_formulas": [{"formula": "(NH4)2S", "space_group": "Fm-3m", "share_of_atoms": 0.324, "formation_energy_eV_per_atom": -0.377, "structure_is_from": "OQMD"}, {"formula": "C", "share_of_atoms": 0.309}, {"formula": "NH3·H2O", "space_group": "Pbca", "share_of_atoms": 0.206, "formation_energy_eV_per_atom": -0.675}, {"formula": "NH4CH2O2N", "space_group": "Ibam", "share_of_atoms": 0.162, "formation_energy_eV_per_atom": -0.731, "structure_is_from": "the Materials Project"}], "energy_above_that_mixture_meV_per_atom": 229}, "structure": {"cell": {"a": 7.213, "b": 8.885, "c": 11.04, "alpha": 110.45, "beta": 95.23, "gamma": 107.71}, "sites": [["C", "2i", 0.0244, 0.1866, 0.236], ["C", "2i", 0.0423, 0.0875, 0.8743], ["C", "2i", 0.1053, 0.4971, 0.2931], ["C", "2i", 0.121, 0.3654, 0.3299], ["C", "2i", 0.1825, 0.6677, 0.3828], ["C", "2i", 0.2131, 0.4078, 0.4616], ["C", "2i", 0.2687, 0.4203, -0.0047], ["C", "2i", 0.2735, 0.707, 0.5121], ["C", "2i", 0.2895, 0.5788, 0.552], ["C", "2i", 0.3025, 0.1451, 0.6331], ["C", "2i", 0.3083, 0.314, 0.6289], ["H", "2i", 0.0291, 0.4622, 0.1925], ["H", "2i", 0.1702, 0.7679, 0.3516], ["H", "2i", 0.149, 0.0555, 0.61], ["H", "2i", 0.227, 0.3753, 0.6972], ["H", "2i", 0.2773, 0.551, 0.0127], ["H", "2i", 0.3275, 0.1353, 0.3606], ["H", "2i", 0.3174, 0.4107, 0.0877], ["H", "2i", 0.3293, 0.8387, 0.5848], ["H", "2i", 0.3615, 0.3839, 0.9265], ["H", "2i", 0.3896, 0.1306, 0.2177], ["H", "2i", 0.355, 0.6114, 0.6542], ["H", "2i", 0.3811, 0.0865, 0.5613], ["H", "2i", 0.3766, 0.1646, 0.731], ["H", "2i", 0.3539, 0.7991, 0.8754], ["H", "2i", 0.4618, 0.4041, 0.652], ["H", "2i", 0.4408, 0.178, 0.0403], ["O", "2i", 0.2141, 0.2751, 0.4951], ["O", "2i", 0.4605, 0.7518, 0.8758], ["N", "2i", 0.1026, 0.0589, 0.2147], ["N", "2i", 0.1575, 0.881, 0.8384], ["N", "2i", 0.1999, 0.054, 0.9093], ["N", "2i", 0.2925, 0.0653, 0.261], ["S", "2i", 0.012, 0.2842, 0.9187]], "relaxed_in": "r²SCAN+rVV10", "before_relaxation": {"source": "a measured one from the Crystallography Open Database", "space_group": "P-1", "cell": {"a": 7.583, "b": 8.982, "c": 11.531, "alpha": 109.54, "beta": 98.84, "gamma": 107.75}, "sites": [["C", "2i", 0.0133, 0.1746, 0.2388], ["C", "2i", 0.0516, 0.0933, 0.8739], ["C", "2i", 0.0951, 0.4823, 0.2931], ["C", "2i", 0.111, 0.3544, 0.3314], ["C", "2i", 0.1728, 0.6513, 0.3782], ["C", "2i", 0.2066, 0.4006, 0.4595], ["C", "2i", 0.2634, 0.4284, 0.0083], ["C", "2i", 0.2656, 0.694, 0.504], ["C", "2i", 0.2833, 0.5707, 0.5452], ["C", "2i", 0.3015, 0.1478, 0.6335], ["C", "2i", 0.3092, 0.3125, 0.6249], ["H", "2i", 0.0308, 0.453, 0.2084], ["H", "2i", 0.1627, 0.7357, 0.351], ["H", "2i", 0.1693, 0.073, 0.6128], ["H", "2i", 0.245, 0.3664, 0.6825], ["H", "2i", 0.2705, 0.5441, 0.0399], ["H", "2i", 0.306, 0.115, 0.3482], ["H", "2i", 0.3102, 0.4036, 0.0791], ["H", "2i", 0.3171, 0.8079, 0.562], ["H", "2i", 0.3413, 0.4144, 0.9503], ["H", "2i", 0.347, 0.11, 0.226], ["H", "2i", 0.3466, 0.6014, 0.6305], ["H", "2i", 0.3621, 0.0942, 0.5742], ["H", "2i", 0.3683, 0.1707, 0.7192], ["H", "2i", 0.38, 0.806, 0.862], ["H", "2i", 0.4421, 0.3906, 0.6481], ["H", "2i", 0.452, 0.181, 0.0612], ["O", "2i", 0.2121, 0.2701, 0.4939], ["O", "2i", 0.4684, 0.7667, 0.8639], ["N", "2i", 0.0904, 0.0519, 0.2165], ["N", "2i", 0.1639, 0.8926, 0.8346], ["N", "2i", 0.2055, 0.0641, 0.908], ["N", "2i", 0.2765, 0.0603, 0.2662], ["S", "2i", 0.0183, 0.2853, 0.9258]]}}, "measured": ["Measured at 298 K: a = 7.583 Å, b = 8.982 Å, c = 11.531 Å, α = 109.54°, β = 98.84° and γ = 107.75° (Acta Crystallographica E, 2006; COD 2209803). The relaxed volume is 8.9% smaller. In the measured cell, the relaxed fractional coordinates put every atom but H within 0.23 Å of its measured place, and every H within 0.41 Å. A measured place of H is often rough, above all where it was found with X-rays, which hardly see H and put it too near the atom that it is bonded to."], "notes_on_the_results": {"notes": ["DFT reaches this structure both by itself and after a learned potential has taken the relaxation's first steps. No distortion of lower symmetry was looked for, except any that an order of spins or orbitals brings, so the crystal may be unstable against one.", "Its volume ends 9% smaller than in the measured structure from which it began. The calculation leaves out thermal and zero-point expansion.", "The strongest bonds, judged by their lengths, form separate C₁₁H₁₄ON₄S and H₂O groups, and the shortest contact between those is H–N at 1.85 Å. Between atoms other than H it is O–N at 2.82 Å.", "No moments survive from a start with parallel spins.", "The band gap is direct, at the zone-boundary point k = (0, 0.5, −0.5). Here k is in the reciprocal axes of the conventional cell."]}, "run_times": {"relaxation_and_ground_state": ["The learned potential PET-MAD, first guess at the structure, which DFT may not use (68 atoms): 54 s on 4 vCPUs (AMD EPYC).", "r²SCAN+rVV10 single point, 2 runs (68 atoms, 18 k-points, spin-polarised): 11 to 17 s each on 16 vCPUs (AMD EPYC).", "r²SCAN+rVV10 relaxation, 5 runs (68 atoms): from 8 s (12 k-points, 2 steps) to 36 s (18 k-points, 14 steps) on 16 vCPUs (AMD EPYC), summing to 1.7 min.", "r²SCAN+rVV10 single point with band energies, 3 runs (68 atoms, 18 k-points): from 11 s (bands at 24 k-points) to 29 s (bands at 95 k-points) on 16 vCPUs (AMD EPYC), summing to 57 s.", "Together these used 53 vCPU-minutes."]}}